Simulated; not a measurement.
{"formula": "Ba(PF6)2", "space_group": "P-4m2", "property": "relaxed structure and formation energy", "method": {"name": "r²SCAN+rVV10", "program": "dft", "known_error": "On layered crystals in our tests, it missed measured formation enthalpies by 0.08 eV per atom and volumes by 1.9% on average; but in 131 F-rich crystals, r²SCAN+rVV10, mostly without a U, made every volume smaller than the measured one, by 6% on average. Its competing phases and elements may have used any of our builds. Put on one zero, their energies agreed within 0.13 meV per atom in nine of ten, but about one magnetic run in fifty ended in another state."}, "notes": ["The hull is built from a list of measured and predicted phases of these elements, in the same method. Most of those were relaxed by a learned potential and then loosely by DFT, which in a few left the potential's cell as it was.", "A label such as F1 counts that element's sites, in the structure's order.", "The formation energy is relative to bcc Ba, black P (measured enthalpies usually start from red P or else from white P, which lies higher) and F₂ molecules.", "The gap of a halide in r²SCAN+rVV10 is typically 25 to 35% too narrow, by our tests."], "caution": "Some of these results are doubtful; see the notes after them.", "structure": {"cell": {"a": 5.858, "c": 6.434}, "sites": [["Ba", "1a", 0, 0, 0], ["P", "2g", 0, 0.5, 0.2886], ["F", "2g", 0, 0.5, 0.0287], ["F", "2g", 0, 0.5, 0.5317], ["F", "8l", 0.1943, 0.3035, 0.278]], "relaxed_in": "r²SCAN+rVV10", "before_relaxation": {"source": "a calculated one, made by putting other elements into a structure from the Materials Project or the Crystallography Open Database and relaxing it with the learned potential PET-OMat", "space_group": "P-4m2", "cell": {"a": 5.669, "c": 7.877}, "sites": [["Ba", "1a", 0, 0, 0], ["P", "2g", 0, 0.5, 0.2674], ["F", "2g", 0, 0.5, 0.0476], ["F", "2g", 0, 0.5, 0.468], ["F", "8l", 0.2031, 0.2944, 0.2555]]}}, "values": {"formation_energy_eV_per_atom": -3.16, "energy_above_hull_meV_per_atom": 17, "cohesive_energy_eV_per_atom": 4.49, "band_gap_eV": 8.55, "gap_is_direct": true, "least_direct_gap_eV": 8.55, "density_g_per_cm3": 3.21, "volume_Å3_per_atom": 14.72, "magnetic_order": "none", "dimensions_of_bonding": 2, "is_polar": false, "nearest_neighbours_Å": {"P–F": 1.56, "Ba–F": 2.77}, "neighbours": {"Ba": "12 F (8 at 2.77 and 4 at 2.93 Å) [distorted BaF₁₂ cuboctahedron]", "P": "6 F (1 at 1.56, 4 at 1.62 and 1 at 1.67 Å)", "F1": "1 P at 1.67 Å and 2 Ba at 2.93 Å", "F2": "1 P at 1.56 Å", "F3": "1 P at 1.62 Å and 1 Ba at 2.77 Å"}, "lowest_mixture_of_other_formulas": [{"formula": "Ba(PF6)F", "space_group": "P-1", "share_of_atoms": 0.6, "formation_energy_eV_per_atom": -3.394, "structure_is_by_analogy": true}, {"formula": "PF5", "space_group": "P6_3/mmc", "share_of_atoms": 0.4, "formation_energy_eV_per_atom": -2.827, "structure_is_from": "the Materials Project"}], "energy_above_that_mixture_meV_per_atom": 8}, "notes_on_the_results": {"notes": ["DFT reaches this structure both by itself and after a learned potential has taken the relaxation's first steps. No distortion of lower symmetry was looked for, except any that an order of spins or orbitals brings, so the crystal may be unstable against one.", "The crystal's relaxation moved far from the starting structure.", "Through its 12 F, Ba shares faces with 4 P, and corners with 4 Ba. Through its 6 F, P shares faces with 2 Ba.", "The strongest bonds, judged by their lengths, form layers, and the shortest contact between those is F–F at 2.80 Å.", "The crystal lies 17 meV per atom above another structure of this formula, one built by analogy with a form of BaSb₂F₁₂, in space group P1. That structure has a formation energy of −3.177 eV per atom and 13.2 Å³ per atom, and is listed with 15 atoms in its primitive cell. On its own mesh of k-points, that structure's gap is 8.5 eV in r²SCAN+rVV10.", "No moments survive from a start with parallel spins.", "The band gap is direct, at Γ. The valence bands are as high at M, to within 0.01 eV."]}, "run_times": {"relaxation_and_ground_state": ["r²SCAN+rVV10 single point, 2 runs (15 atoms, 36 k-points, spin-polarised): 8 to 9 s each on 4 vCPUs (AMD EPYC).", "r²SCAN+rVV10 relaxation, 4 runs (15 atoms): from 6 s (36 k-points, 2 steps) to 13 s (36 k-points, 10 steps) on 4 vCPUs (AMD EPYC), summing to 41 s.", "r²SCAN+rVV10 relaxation (15 atoms, 192 k-points, 2 steps): 9 s on 16 vCPUs (AMD EPYC).", "r²SCAN+rVV10 single point with band energies (15 atoms, 48 k-points, bands at 54 k-points): 10 s on 16 vCPUs (AMD EPYC).", "r²SCAN+rVV10 single point with band energies (15 atoms, 48 k-points, bands at 19 k-points): 13 s on 4 vCPUs (AMD EPYC).", "Together these used 9.8 vCPU-minutes."]}}